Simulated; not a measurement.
{"formula": "ZnGa2O4", "space_group": "Fd-3m", "property": "point defect", "of": {"defect": "Mg on Ga's site"}, "method": {"name": "r²SCAN supercell at one k-point, searched from several starting structures in PBEsol, relaxed in VASP, given its energies by single points in our DFT code, corrected for its size, and set against HSE06's band edges", "program": "VASP 6.6.1 for the supercells' structures, with our DFT code for their energies, our DFT code for the band edges and the permittivity, and pydefect 0.10.1 for the correction", "known_error": "Twenty-four acceptors' levels were 0.26 eV from measured ones on average, and mostly too deep, and localised holes were up to 0.8 eV too deep; formation energies were 0.5 eV off for Schottky and Frenkel pairs, nearly all in halides, and a like calculation of neutral oxygen vacancies was 0.8 eV off. All those tests but the oxygen vacancies' had VASP's energies for the supercells, and not our DFT code's. The cells weren't relaxed again in our DFT code, which would usually change the energies only slightly. A capture's relaxation and emission peak are more sensitive to that."}, "notes": ["Charges from +1 to −1 were calculated, in a supercell of 84 atoms whose images lie 10.2 Å apart. There, at one mean-value k-point, away from Γ, VASP relaxed seven defect structures with PBEsol, and then, with r²SCAN, the best at each charge that the defect held. A relaxation stops, often at its first step in the second functional, once it is predicted to gain under 4 meV more in the first or 8 meV in the second, and that gain is counted. One that runs out of steps may have up to 50 meV left. The size correction (after Kumagai and Oba) uses a static permittivity of 10.5.", "The remaining notes are on the crystal's structure and ground state.", "The gap in r²SCAN is typically 20 to 30% too narrow, by our tests."], "caution": "Some of these results are doubtful; see the notes after them.", "structure": {"origin_choice": 2, "cell": {"a": 8.328}, "sites": [["Zn", "8a", 0.125, 0.125, 0.125], ["Ga", "16d", 0.5, 0.5, 0.5], ["O", "32e", 0.2616, 0.2616, 0.2616]], "relaxed_in": "r²SCAN", "starting_structure": "a calculated one from the Materials Project"}, "values": {"host_band_gap_eV": 4.4, "stable_charges": [0, -1], "further_charges_may_be_stable": true, "transition_levels": [{"charges": "0/-1", "above_valence_band_eV": 0.94, "below_conduction_band_eV": 3.46, "kind": "hole localised at the defect"}], "formation_energy_with_fermi_level_at_valence_band_top_eV": {"0": 1.88, "-1": 2.82}, "formation_energy_with_fermi_level_in_mid_gap_eV": 0.62, "growth_for_these_energies": {"favours_the_defect": "most", "chemical_potentials_from_elements_at_0_K_eV": {"Mg": -4.85, "Ga": -3.76}, "in_equilibrium_with": ["O₂ gas at 1000 K and 1 bar", "solid ZnO from the Materials Project", "solid MgO from the Materials Project"]}, "unpaired_electrons": {"0": 1, "-1": 0}, "capture_of_a_carrier": {"charge_before": 0, "captures": "electron", "zero_phonon_line_eV": 3.46, "relaxation_energy_eV": 1.03, "mean_phonon_energy_meV": 55, "huang_rhys_factor": 18.5, "classical_barrier_to_nonradiative_capture_eV": 1.44, "emission_peak_if_radiative_eV": 2.43, "emission_width_at_300_K_eV": 0.63}}, "ground_state": {"method": "r²SCAN", "program": "our DFT code", "energy_above_hull_meV_per_atom": 0, "magnetic_order": "none"}, "notes_on_the_results": {"notes": ["Aligned by the mean electrostatic potential, HSE06's valence-band top lies 0.85 eV below r²SCAN's, and its conduction-band bottom 0.32 eV above r²SCAN's, whose gap is 3.23 eV with the supercell's settings. Unless it is said below, a deep level stays put while those edges move, so its depth changes by that edge's shift.", "The formation energies and levels are from single points in our DFT code with r²SCAN, at the same k-point, on the structures that VASP relaxed: the perfect cell's and the defect's at charges of +1, 0 and −1, and also as the trapped hole distorts it. The elements' energies are our DFT code's too, as the chemical potentials are. The structures, the spins, the orbitals that decide which states count and the relaxation that follows a capture are VASP's. So are r²SCAN's own gap and band edges above, and the energy by which the perfect crystal traps a carrier, which therefore compares only roughly with the energies here.", "At the level (0/−1) the hole is localised on a single O (one with 2 Ga, 1 Mg and 1 Zn neighbours). Its energy is taken from the orbital that it empties, in the distorted cell with that orbital filled, since r²SCAN would spread it out, and moves with the valence-band top from r²SCAN to HSE06. It isn't known whether the defect can turn positive, since no starting structure put a second hole into the first one's distortion.", "At a charge of −1, it has 6 O at 2.05 Å, where Ga had 6 O at 1.99 Å. At a charge of 0 the defect has the localised hole. 66% of its orbital is on one O. The O's bond to Zn, of 1.93 Å, lengthens by 0.04 Å, its 2 bonds to Ga, of 1.96 Å, lengthen by 0.11 Å, and its bond to Mg, of 2.05 Å, lengthens by 0.26 Å.", "At a charge of 0 the defect can capture an electron from the conduction-band bottom, which frees 3.46 eV. The atoms then move, by 1.9 amu^½ Å in mass-weighted distance, and give 1.03 eV to phonons, so the emission peaks at 2.43 eV. Of that relaxation, 0.33 eV is the correction for the cell's size, mostly for the ions' polarisation beyond it. The motion and its forces are only those within the cell. By the forces that set off that motion, the phonons' mean energy is 55 meV, and so the Huang–Rhys factor is 19. That makes the band 0.56 eV wide at half its height in the cold, and 0.63 eV at 300 K. The two states' parabolas cross 1.4 eV up, which is the classical barrier to capture without light. Any error in HSE06's gap passes into these energies. Stiff modes rule the phonons' mean energy, so the Huang–Rhys factor is a lower bound. In our tests in GaN, this method's emission peaks were 0.15 to 0.9 eV too low.", "By this method a hole also traps itself in the perfect crystal, by perhaps 0.20 eV, so no more than the rest of its depth binds it to the defect.", "O₂ is taken as no richer than at 1000 K and 1 bar, and all else is at 0 K. With the Fermi level less than 1.58 eV below the conduction-band bottom its energy is below zero, so it would form until it had pushed the Fermi level back.", "Only the nearest neighbours are listed, so longer bonds may be left out. HSE06 often makes so wide a gap too narrow, by a few tenths of an eV or, in the widest, by over 2 eV, so levels may lie further from one edge or both than is given, and one just inside the true gap may be missed. The edges' error also passes into the formation energies of charged states, and of those with a shallow or localised carrier.", "The remaining notes are on the crystal's structure and ground state.", "Learned potentials relaxed some other structures of this formula and put them higher, and DFT didn't calculate them, so one may still be lower."]}, "run_times": {"this_property": ["Our DFT code, r²SCAN single point, 6 runs: from 5 s (14 atoms, 4×4×4 k-mesh) to 71 s (84 atoms, 1 k-point) on 4 vCPUs (Intel Xeon), summing to 4.2 min.", "Our DFT code, HSE06 single point with band energies (14 atoms, 4×4×4 k-mesh, bands at 1 k-point): 22 s on 16 vCPUs (AMD EPYC).", "Our DFT code, r²SCAN single point with band energies, 2 runs (14 atoms, 5×5×5 k-mesh): 6 s (bands at 4 k-points) and 8 s (bands at 16 k-points) on 4 vCPUs.", "Our DFT code, r²SCAN DFPT Γ-point phonons, permittivity and Born charges with their ground state (14 atoms, 4×4×4 k-mesh, 4×4×4 k-mesh for the density and further k-points of its own for the field's response): 13 s on 16 vCPUs (AMD EPYC).", "pydefect, finite-size charge corrections, 14 runs: 2 to 4 s each on 4 vCPUs, summing to 31 s.", "Its runs, timed or not, include those on the perfect crystal, and any on an element, but not those behind its hull of competing phases."]}}